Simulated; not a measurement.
{"formula": "NiPt3", "space_group": "Cmmm", "property": "plasma frequency and Fermi velocity", "method": {"name": "r²SCAN", "program": "The DFT code and BoltzTraP2 26.3.1", "known_error": "In our tests on 28 metals, its plasma frequencies missed the measured ones by 13% in the median and were mostly too high, most of all in the magnets Fe and FeSn, at 1.7 and 2.6 times the measured."}, "notes": ["BoltzTraP2 interpolated the bands from 4220 irreducible k-points. The sums over the Fermi surface are at 300 K, without spin–orbit coupling. The plasma frequency is Drude's, unscreened. All electrons are taken to have one mean free path λ, which isn't calculated. Correlations that make electrons heavier are left out.", "These are the figures of the magnetic order that is given, and can change much with that order.", "The remaining notes are on the crystal's structure and ground state.", "r²SCAN can give a metal moments that are too large, or that the real one lacks, and can choose the wrong order."], "values": {"plasma_frequency_eV": 6.92, "rms_fermi_velocity_1e5_m_per_s": 5.47, "resistivity_times_mean_free_path_1e-16_ohm_m2": 6.36, "lowest_plasma_frequency_eV": 6.48, "highest_plasma_frequency_eV": 7.56, "resistivity_times_mean_free_path_along_best_axis_1e-16_ohm_m2": 5.59, "resistivity_times_mean_free_path_along_worst_axis_1e-16_ohm_m2": 7.64, "spin_polarisation_of_current_percent": 12}, "structure": {"cell": {"a": 5.435, "b": 7.715, "c": 2.751}, "sites": [["Ni", "2a", 0, 0, 0], ["Pt", "2b", 0.5, 0, 0], ["Pt", "4f", 0.25, 0.25, 0.5]], "relaxed_in": "r²SCAN", "starting_structure": "a calculated one from the Alexandria database"}, "ground_state": {"method": "r²SCAN", "program": "dft", "energy_above_hull_meV_per_atom": 10, "magnetic_order": "ferromagnetic"}, "notes_on_the_results": {"notes": ["The plasma frequency is 7.56 eV along c, 6.66 along a and 6.48 along b, with a root mean square of 6.92.", "The resistivity times λ is 5.59 × 10⁻¹⁶ Ω m² along c, 6.17 along a and 7.64 along b, with a harmonic mean of 6.36.", "The mean plasma frequency is 5.17 eV for the majority spin and 4.60 eV for the minority spin, which add in squares. In these sums the two spins have 0.37 and 0.51 states per eV and atom, with root-mean-square velocities of 6.28 and 4.78 × 10⁵ m/s. With one relaxation time, the current's spin polarisation is 12%, in favour of the majority spin.", "The remaining notes are on the crystal's structure and ground state.", "Another structure of this formula, one built by analogy with a form of CoPt₃, in space group R-3m, lies 7 meV per atom below the crystal."]}, "run_times": {"this_property": ["r²SCAN single point with band energies, 12 runs (4 atoms, 3,456 k-points, spin-polarised): from 16 s (bands at 320 k-points) to 31 s (bands at 844 k-points) on 16 vCPUs, summing to 4.2 min.", "BoltzTraP2, band interpolation and Boltzmann transport, 3 runs (4 atoms, 19 bands): from 34 s (215 irreducible k-points) to 56 s (1,458 irreducible k-points) on 4 vCPUs (AMD EPYC), summing to 2.1 min.", "BoltzTraP2, band interpolation and Boltzmann transport (4 atoms, 19 bands, 4,220 irreducible k-points): 93 s on 32 vCPUs (AMD EPYC).", "Together these used 2.1 vCPU-hours."]}}